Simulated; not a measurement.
{"series": "Core levels after adsorption of BCl3 on α-cristobalite SiO₂(101)", "what_changes": "how the surface is ended", "about": "These values are gathered from the members' own records, and the series may have further members that aren't given here. A pair of members is compared in the methods that have both. The methods disagree on it if two put it in opposite orders, each by more than any stated margin, and it's otherwise too close to tell if one is within that margin. Signs are counted likewise. A percentage is null where the mean size is within the margin. Agreement between methods doesn't show that they're right.", "quantities": [{"quantity": "B 1s binding energy from the clean face's vacuum level, in eV", "methods_and_checks": ["Plane-wave PAW DFT in VASP 6.6.1, as the difference of total energies with and without a core hole, corrected on a surface for the hole's periodic images. Each functional takes the same structure, which r²SCAN+rVV10 in our DFT code relaxed, mostly from a learned potential's proposal. Each element's binding energies are tied to one measured line, so the functionals' agreement on their size shows little, and it's their changes between members that test them. The runs have a frozen core, and on our test molecules r²SCAN's 2p shifts of Al, Si, P and S were on average 6 to 7% larger than all-electron PySCF's, by up to 0.6 eV, and some metals' were off by as large a share or more. A small shift whose initial- and final-state parts nearly cancel can be off by a larger one. A member with unlike atoms of an element gives the sort that its note names. Unless the quantity names an element, that atom can be of another element from one member to the next, as the one that binds comes first. Outside metals each face has its own zero, its vacuum level, so a change of binding energy between faces includes that of their potentials, and spectra wouldn't show it as it stands. Members can differ in their site and coverage, and their own records have the known errors."], "members": [{"member": "α-cristobalite SiO₂(101) with 4.9 single silanols per nm²", "note": "1s of B in BCl3, bonded to 3 Cl, and to O of the surface; its sort is unchecked against measurements", "r²SCAN": 198.94, "HSE06": 198.87, "PBEsol": 198.93}, {"member": "α-cristobalite SiO₂(101) with 2.4 OSiMe₃ and 2.4 OH per nm²", "note": "1s of B in BCl3, bonded to 3 Cl, and to O of the surface; its sort is unchecked against measurements", "r²SCAN": 198.36, "HSE06": 198.29, "PBEsol": 198.32}], "agreement": {"margin": 0.1, "all methods": {"on_each_member's_sign": {"agree": 2, "disagree": 0}, "on_each_pair's_order": {"agree": 1, "disagree": 0}}, "HSE06 against r²SCAN": {"on_each_member's_sign": {"agree": 2, "disagree": 0}, "on_each_pair's_order": {"agree": 1, "disagree": 0}, "mean_difference": -0.07, "mean_absolute_difference_as_percent_of_the_mean_size": 0.0, "mean_absolute_difference_in_changes_between_members_as_percent_of_their_mean_size": 0.0}, "PBEsol against r²SCAN": {"on_each_member's_sign": {"agree": 2, "disagree": 0}, "on_each_pair's_order": {"agree": 1, "disagree": 0}, "mean_difference": -0.025, "mean_absolute_difference_as_percent_of_the_mean_size": 0.0, "mean_absolute_difference_in_changes_between_members_as_percent_of_their_mean_size": 5.2}}}, {"quantity": "shift from free BCl3's B bonded to 3 Cl, in eV", "methods_and_checks": ["Plane-wave PAW DFT in VASP 6.6.1, as the difference of total energies with and without a core hole, corrected on a surface for the hole's periodic images. Each functional takes the same structure, which r²SCAN+rVV10 in our DFT code relaxed, mostly from a learned potential's proposal. Each element's binding energies are tied to one measured line, so the functionals' agreement on their size shows little, and it's their changes between members that test them. The runs have a frozen core, and on our test molecules r²SCAN's 2p shifts of Al, Si, P and S were on average 6 to 7% larger than all-electron PySCF's, by up to 0.6 eV, and some metals' were off by as large a share or more. A small shift whose initial- and final-state parts nearly cancel can be off by a larger one. A member with unlike atoms of an element gives the sort that its note names. Unless the quantity names an element, that atom can be of another element from one member to the next, as the one that binds comes first. Outside metals each face has its own zero, its vacuum level, so a change of binding energy between faces includes that of their potentials, and spectra wouldn't show it as it stands. Members can differ in their site and coverage, and their own records have the known errors."], "members": [{"member": "α-cristobalite SiO₂(101) with 4.9 single silanols per nm²", "note": "1s of B in BCl3, bonded to 3 Cl, and to O of the surface; counted from free BCl3's B bonded to 3 Cl; its sort is unchecked against measurements", "r²SCAN": -1.04, "HSE06": -1.11, "PBEsol": -1.05}, {"member": "α-cristobalite SiO₂(101) with 2.4 OSiMe₃ and 2.4 OH per nm²", "note": "1s of B in BCl3, bonded to 3 Cl, and to O of the surface; counted from free BCl3's B bonded to 3 Cl; its sort is unchecked against measurements", "r²SCAN": -1.62, "HSE06": -1.69, "PBEsol": -1.66}], "agreement": {"margin": 0.1, "all methods": {"on_each_member's_sign": {"agree": 2, "disagree": 0}, "on_each_pair's_order": {"agree": 1, "disagree": 0}}, "HSE06 against r²SCAN": {"on_each_member's_sign": {"agree": 2, "disagree": 0}, "on_each_pair's_order": {"agree": 1, "disagree": 0}, "mean_difference": -0.07, "mean_absolute_difference_as_percent_of_the_mean_size": 5.3, "mean_absolute_difference_in_changes_between_members_as_percent_of_their_mean_size": 0.0}, "PBEsol against r²SCAN": {"on_each_member's_sign": {"agree": 2, "disagree": 0}, "on_each_pair's_order": {"agree": 1, "disagree": 0}, "mean_difference": -0.025, "mean_absolute_difference_as_percent_of_the_mean_size": 1.9, "mean_absolute_difference_in_changes_between_members_as_percent_of_their_mean_size": 5.2}}}, {"quantity": "Cl 2p3/2 binding energy from the clean face's vacuum level, in eV", "methods_and_checks": ["Plane-wave PAW DFT in VASP 6.6.1, as the difference of total energies with and without a core hole, corrected on a surface for the hole's periodic images. Each functional takes the same structure, which r²SCAN+rVV10 in our DFT code relaxed, mostly from a learned potential's proposal. Each element's binding energies are tied to one measured line, so the functionals' agreement on their size shows little, and it's their changes between members that test them. The runs have a frozen core, and on our test molecules r²SCAN's 2p shifts of Al, Si, P and S were on average 6 to 7% larger than all-electron PySCF's, by up to 0.6 eV, and some metals' were off by as large a share or more. A small shift whose initial- and final-state parts nearly cancel can be off by a larger one. A member with unlike atoms of an element gives the sort that its note names. Unless the quantity names an element, that atom can be of another element from one member to the next, as the one that binds comes first. Outside metals each face has its own zero, its vacuum level, so a change of binding energy between faces includes that of their potentials, and spectra wouldn't show it as it stands. Members can differ in their site and coverage, and their own records have the known errors."], "members": [{"member": "α-cristobalite SiO₂(101) with 4.9 single silanols per nm²", "note": "2p3/2 of Cl in BCl3, bonded to B; the mean of 1 at 204.79 and 2 at 205.01 in r²SCAN; its sort is unchecked against measurements", "r²SCAN": 204.94, "HSE06": 204.94, "PBEsol": 204.95}, {"member": "α-cristobalite SiO₂(101) with 2.4 OSiMe₃ and 2.4 OH per nm²", "note": "2p3/2 of Cl in BCl3, bonded to B; its sort is unchecked against measurements", "r²SCAN": 204.29, "HSE06": 204.27, "PBEsol": 204.26}], "agreement": {"margin": 0.1, "all methods": {"on_each_member's_sign": {"agree": 2, "disagree": 0}, "on_each_pair's_order": {"agree": 1, "disagree": 0}}, "HSE06 against r²SCAN": {"on_each_member's_sign": {"agree": 2, "disagree": 0}, "on_each_pair's_order": {"agree": 1, "disagree": 0}, "mean_difference": -0.01, "mean_absolute_difference_as_percent_of_the_mean_size": 0.0, "mean_absolute_difference_in_changes_between_members_as_percent_of_their_mean_size": 3.1}, "PBEsol against r²SCAN": {"on_each_member's_sign": {"agree": 2, "disagree": 0}, "on_each_pair's_order": {"agree": 1, "disagree": 0}, "mean_difference": -0.01, "mean_absolute_difference_as_percent_of_the_mean_size": 0.0, "mean_absolute_difference_in_changes_between_members_as_percent_of_their_mean_size": 6.2}}}, {"quantity": "shift from free BCl3's Cl bonded to B, in eV", "methods_and_checks": ["Plane-wave PAW DFT in VASP 6.6.1, as the difference of total energies with and without a core hole, corrected on a surface for the hole's periodic images. Each functional takes the same structure, which r²SCAN+rVV10 in our DFT code relaxed, mostly from a learned potential's proposal. Each element's binding energies are tied to one measured line, so the functionals' agreement on their size shows little, and it's their changes between members that test them. The runs have a frozen core, and on our test molecules r²SCAN's 2p shifts of Al, Si, P and S were on average 6 to 7% larger than all-electron PySCF's, by up to 0.6 eV, and some metals' were off by as large a share or more. A small shift whose initial- and final-state parts nearly cancel can be off by a larger one. A member with unlike atoms of an element gives the sort that its note names. Unless the quantity names an element, that atom can be of another element from one member to the next, as the one that binds comes first. Outside metals each face has its own zero, its vacuum level, so a change of binding energy between faces includes that of their potentials, and spectra wouldn't show it as it stands. Members can differ in their site and coverage, and their own records have the known errors."], "members": [{"member": "α-cristobalite SiO₂(101) with 4.9 single silanols per nm²", "note": "2p3/2 of Cl in BCl3, bonded to B; the mean of 1 at -2.08 and 2 at -1.86 in r²SCAN; counted from free BCl3's Cl bonded to B; its sort is unchecked against measurements", "r²SCAN": -1.94, "HSE06": -1.95, "PBEsol": -1.92}, {"member": "α-cristobalite SiO₂(101) with 2.4 OSiMe₃ and 2.4 OH per nm²", "note": "2p3/2 of Cl in BCl3, bonded to B; counted from free BCl3's Cl bonded to B; its sort is unchecked against measurements", "r²SCAN": -2.59, "HSE06": -2.63, "PBEsol": -2.61}], "agreement": {"margin": 0.1, "all methods": {"on_each_member's_sign": {"agree": 2, "disagree": 0}, "on_each_pair's_order": {"agree": 1, "disagree": 0}}, "HSE06 against r²SCAN": {"on_each_member's_sign": {"agree": 2, "disagree": 0}, "on_each_pair's_order": {"agree": 1, "disagree": 0}, "mean_difference": -0.025, "mean_absolute_difference_as_percent_of_the_mean_size": 1.1, "mean_absolute_difference_in_changes_between_members_as_percent_of_their_mean_size": 4.6}, "PBEsol against r²SCAN": {"on_each_member's_sign": {"agree": 2, "disagree": 0}, "on_each_pair's_order": {"agree": 1, "disagree": 0}, "mean_difference": 0.0, "mean_absolute_difference_as_percent_of_the_mean_size": 0.9, "mean_absolute_difference_in_changes_between_members_as_percent_of_their_mean_size": 6.2}}}, {"quantity": "shift from the substrate's own line, of a surface atom that the species has changed, in eV", "methods_and_checks": ["Plane-wave PAW DFT in VASP 6.6.1, as the difference of total energies with and without a core hole, corrected on a surface for the hole's periodic images. Each functional takes the same structure, which r²SCAN+rVV10 in our DFT code relaxed, mostly from a learned potential's proposal. Each element's binding energies are tied to one measured line, so the functionals' agreement on their size shows little, and it's their changes between members that test them. The runs have a frozen core, and on our test molecules r²SCAN's 2p shifts of Al, Si, P and S were on average 6 to 7% larger than all-electron PySCF's, by up to 0.6 eV, and some metals' were off by as large a share or more. A small shift whose initial- and final-state parts nearly cancel can be off by a larger one. A member with unlike atoms of an element gives the sort that its note names. Unless the quantity names an element, that atom can be of another element from one member to the next, as the one that binds comes first. Outside metals each face has its own zero, its vacuum level, so a change of binding energy between faces includes that of their potentials, and spectra wouldn't show it as it stands. Members can differ in their site and coverage, and their own records have the known errors."], "members": [{"member": "α-cristobalite SiO₂(101) with 4.9 single silanols per nm²", "note": "1s of surface O bonded to H and Si, and to B of the species; its sort is unchecked against measurements", "r²SCAN": 2.19, "HSE06": 2.22, "PBEsol": 2.12}, {"member": "α-cristobalite SiO₂(101) with 2.4 OSiMe₃ and 2.4 OH per nm²", "note": "1s of surface O bonded to H and Si, and to B of the species; its sort is unchecked against measurements", "r²SCAN": 2.49, "HSE06": 2.52, "PBEsol": 2.4}], "agreement": {"margin": 0.1, "all methods": {"on_each_member's_sign": {"agree": 2, "disagree": 0}, "on_each_pair's_order": {"agree": 1, "disagree": 0}}, "HSE06 against r²SCAN": {"on_each_member's_sign": {"agree": 2, "disagree": 0}, "on_each_pair's_order": {"agree": 1, "disagree": 0}, "mean_difference": 0.03, "mean_absolute_difference_as_percent_of_the_mean_size": 1.3, "mean_absolute_difference_in_changes_between_members_as_percent_of_their_mean_size": 0.0}, "PBEsol against r²SCAN": {"on_each_member's_sign": {"agree": 2, "disagree": 0}, "on_each_pair's_order": {"agree": 1, "disagree": 0}, "mean_difference": -0.08, "mean_absolute_difference_as_percent_of_the_mean_size": 3.4, "mean_absolute_difference_in_changes_between_members_as_percent_of_their_mean_size": 6.7}}}]}